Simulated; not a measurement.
{"formula": "Y3ScAs4", "space_group": "Cmmm", "property": "plasma frequency and Fermi velocity", "method": {"name": "r²SCAN", "program": "The DFT code and BoltzTraP2 26.3.1", "known_error": "In our tests on 28 metals, its plasma frequencies missed the measured ones by 13% in the median and were mostly too high, most of all in the magnets Fe and FeSn, at 1.7 and 2.6 times the measured."}, "notes": ["The sums over the Fermi surface are at 300 K, without spin–orbit coupling. The plasma frequency is Drude's, unscreened. All electrons are taken to have one mean free path λ, which isn't calculated. Correlations that make electrons heavier are left out."], "caution": "Some of these results are doubtful; see the notes after them.", "values": {"plasma_frequency_eV": 1.79, "rms_fermi_velocity_1e5_m_per_s": 5.86, "resistivity_times_mean_free_path_1e-16_ohm_m2": 93.8, "lowest_plasma_frequency_eV": 1.71, "highest_plasma_frequency_eV": 1.94, "resistivity_times_mean_free_path_along_best_axis_1e-16_ohm_m2": 81.6, "resistivity_times_mean_free_path_along_worst_axis_1e-16_ohm_m2": 102}, "structure": {"cell": {"a": 8.118, "b": 11.484, "c": 4.063}, "sites": [["Y", "2a", 0, 0, 0], ["Y", "4f", 0.25, 0.25, 0.5], ["Sc", "2b", 0.5, 0, 0], ["As", "4h", 0.2597, 0, 0.5], ["As", "4i", 0, 0.2548, 0]], "relaxed_in": "r²SCAN", "starting_structure": "a calculated one from the Alexandria database"}, "ground_state": {"method": "r²SCAN", "program": "dft", "energy_above_hull_meV_per_atom": 20, "magnetic_order": "none"}, "notes_on_the_results": {"notes": ["The plasma frequency is 1.94 eV along b, 1.71 along c and 1.71 along a, with a root mean square of 1.79. On their own k-mesh, these sums have 0.084 states per eV and atom at the Fermi level.", "The resistivity times λ is 81.6 × 10⁻¹⁶ Ω m² along b, 101 along c and 102 along a, with a harmonic mean of 93.8.", "These figures aren't quite converged: between the two densest k-meshes that were used, the lowest, the middle and the highest plasma frequency differ by 0.08, 0.08 and 0.03 eV, and their root mean square by 3%.", "A check of the slopes at some points suggests that the interpolation makes the plasma frequency about 3% too low."]}, "run_times": {"this_property": ["r²SCAN single point with band energies (8 atoms, 240 k-points, bands at 74 k-points): 17 s on 4 vCPUs (AMD EPYC).", "r²SCAN single point with band energies, 14 runs (8 atoms, 240 k-points): from 10 s (bands at 185 k-points) to 43 s (bands at 2,456 k-points) on 16 vCPUs (AMD EPYC), summing to 5.6 min.", "BoltzTraP2, band interpolation and Boltzmann transport, 4 runs (8 atoms, 5 bands): from 4 s (185 irreducible k-points) to 12 s (1,233 irreducible k-points) on 4 vCPUs (AMD EPYC), summing to 27 s.", "BoltzTraP2, band interpolation and Boltzmann transport, 2 runs (8 atoms, 5 bands): 79 s (3,456 irreducible k-points) and 8.4 min (9,826 irreducible k-points) on 32 vCPUs (AMD EPYC).", "Together these used 6.7 vCPU-hours."]}}